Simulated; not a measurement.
{"formula": "SnVO4", "space_group": "Cmmm", "property": "magnetic ordering temperature, exchange couplings and magnons", "method": {"name": "r²SCAN+U (U = 1 eV on V) fit to collinear orders' energies, with a classical Monte Carlo", "program": "The DFT code and UppASD 6.0.2", "known_error": "On oxides and fluorides with a U it was mostly too low, and came within a quarter of the measured ordering temperature for 7 of 9 in our first test but only 1 of 11 in a second, where it gave 0.1 to 2 times the measured one, and it was far too high for a ferromagnetic iodide."}, "notes": ["The couplings are from the energies of collinear orders, with the relaxed crystal held. 20 runs were made, in cells of up to 24 atoms. The k-meshes have 32 to 72 points.", "The Curie–Weiss temperature is much rougher than an ordering temperature, and can have the wrong sign where couplings compete.", "A coupling's neighbours are the number of such pairs that an atom of its first site has, on average.", "With the same couplings, quantum spins S would have mean-field and Curie–Weiss temperatures (S + 1)/S times as large as these classical ones.", "With a U the couplings and magnons may still be too strong. Classical spins order too low, which can hide that in the temperature.", "The values leave out spin–orbit coupling.", "The remaining notes are on the crystal's structure and ground state.", "r²SCAN+U can choose the wrong magnetic order, or give one to a crystal that really has none.", "A U can give moments to a compound with one d electron that really has none, as it does the metal SrVO₃, and VO₂, whose ions really pair."], "structure": {"cell": {"a": 6.476, "b": 6.521, "c": 3.107}, "sites": [["Sn", "2a", 0, 0, 0], ["V", "2c", 0.5, 0, 0.5], ["O", "4h", 0.208, 0, 0.5], ["O", "4i", 0, 0.3138, 0]], "relaxed_in": "r²SCAN+U (U = 1 eV on V)", "starting_structure": "a calculated one from the Materials Project"}, "values": {"curie_temperature_K": 22, "mean_field_temperature_K": 62, "curie_weiss_temperature_K": 62, "model_keeps_the_order": true, "magnon_bandwidth_meV": 72, "spin_wave_stiffness_meV_Å2": 31, "exchange_stiffness_pJ_per_m": 0.19, "mean_spins_with_what_they_induce_μB": {"V": 1.0}, "chief_couplings": [{"pair": "V–V", "distance_Å": 3.11, "neighbours": 2, "J_meV": 8.1}, {"pair": "V–V", "distance_Å": 4.6, "neighbours": 4, "J_meV": -0.05}, {"pair": "V–V", "distance_Å": 5.55, "neighbours": 8, "J_meV": 0.22}, {"pair": "V–V", "distance_Å": 6.21, "neighbours": 2, "J_meV": -0.9}]}, "ground_state": {"method": "r²SCAN+U", "program": "dft", "energy_above_hull_meV_per_atom": 24, "magnetic_order": "ferromagnetic"}, "notes_on_the_results": {"notes": ["They are fitted to E = −Σ J e·e over pairs of unit vectors, so a positive J favours parallel spins. There are 7 couplings, out to 7.2 Å, which take in those of longer bonds. Of the couplings, 3 are too small to tell from none, and taken as none. The fit misses the energies by 0.04 meV per spin, where those energies span 18 meV per spin.", "All of one atom's couplings add up to: V +16.1 meV.", "In the model this order is stable against every small turn, so no spiral, canting or other order lies lower.", "The magnons are from linear spin-wave theory without anisotropy. Their stiffness is the geometric mean of three principal values that run from 17 to 110 meV Å²."]}, "run_times": {"this_property": ["r²SCAN+U single point, 20 runs (spin-polarised): from 8 s (12 atoms, 72 k-points) to 28 s (24 atoms, 32 k-points) on 4 vCPUs, summing to 4.9 min.", "UppASD, classical Heisenberg Monte Carlo temperature scan with the model's ground state and spin waves (1 spin and 8 couplings per cell, supercells of some thousands of spins): 28 s on 16 vCPUs (AMD EPYC).", "Together these used 27 vCPU-minutes."]}}